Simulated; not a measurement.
{"formula": "Na3Ga3VO8", "space_group": "C2/m", "property": "band gap", "method": {"name": "HSE06, without phonons or spin–orbit coupling", "program": "dft", "known_error": "In our tests on seven magnetic oxides of Ti or V, HSE06's gap was 0.9 to 2.2 eV wider than the measured one."}, "notes": ["Whether the gap is direct is judged in the zone of the magnetic cell, which is twice as large as the crystal's primitive cell and folds its bands.", "Excitations within a partly filled d shell can absorb light far below this gap.", "The remaining notes are on the crystal's structure and ground state.", "r²SCAN+U can choose the wrong magnetic order, or give one to a crystal that really has none.", "A U can give moments to a compound with one d electron that really has none, as it does the metal SrVO₃, and VO₂, whose ions really pair."], "structure": {"cell": {"a": 10.153, "b": 5.944, "c": 6.391, "beta": 122.18}, "sites": [["Na", "2a", 0, 0, 0], ["Na", "4e", 0.25, 0.25, 0], ["Ga", "2d", 0, 0.5, 0.5], ["Ga", "4f", 0.25, 0.25, 0.5], ["V", "2c", 0, 0, 0.5], ["O", "4i", 0.22, 0, 0.6923], ["O", "4i", 0.2663, 0, 0.309], ["O", "8j", 0.0183, 0.2471, 0.3094]], "relaxed_in": "r²SCAN+U (U = 1 eV on V)", "starting_structure": "a calculated one from the Alexandria database"}, "values": {"band_gap_eV": 2.97, "gap_type": "direct", "least_direct_gap_eV": 2.97, "sizes_of_the_largest_moments_within_atomic_spheres_μB": {"V": 0.79}}, "ground_state": {"method": "r²SCAN+U", "program": "dft", "energy_above_hull_meV_per_atom": 56, "band_gap_eV": 1.36, "magnetic_order": "antiferromagnetic"}, "run_times": {"this_property": ["HSE06 single point with band energies (30 atoms, 24 k-points, bands at 4 k-points, spin-polarised): 2.0 min on 16 vCPUs (Intel Xeon)."]}}